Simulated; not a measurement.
{"formula": "NaGaGe", "space_group": "P6_3/mmc", "property": "effective masses", "method": {"name": "r²SCAN without spin–orbit coupling or phonons, as the bare bands' conductivity masses, averaged over each edge's carriers at 300 K", "program": "The DFT code and BoltzTraP2 26.3.1", "known_error": "In our tests against HSE06 with spin–orbit coupling, r²SCAN's mean masses were 8% off for the electrons of 12 semiconductors and 13% off for the holes of nine, which were mostly too light."}, "notes": ["A carrier's mass is the harmonic mean over directions.", "The distance to the next band is the least at one k-point, among the states within 0.1 eV of the edge.", "Spin–orbit coupling splits a degenerate valence top, and can make the holes' density-of-states mass lighter.", "Coordinates of k are in the reciprocal axes of the conventional cell."], "caution": "Some of these results are doubtful; see the notes after them.", "values": {"electron_mass_mₑ": 0.44, "electron_masses_by_direction_mₑ": {"in the ab plane": 0.49, "along c": 0.36}, "electron_density_of_states_mass_mₑ": 2.0, "effective_density_of_conduction_states_at_300_K_per_cm3": 6.9e+19, "conduction_bottom_at": "near k = (0.5, 0, 0.22)", "distance_to_the_next_conduction_band_eV": 0.66, "hole_mass_mₑ": 0.34, "hole_masses_by_direction_mₑ": {"in the ab plane": 0.25, "along c": 1.4}, "hole_density_of_states_mass_mₑ": 1.3, "effective_density_of_valence_states_at_300_K_per_cm3": 3.6e+19, "valence_top_at": "Γ", "distance_to_the_next_valence_band_eV": 0.0}, "structure": {"cell": {"a": 4.163, "c": 9.358}, "sites": [["Na", "2a", 0, 0, 0], ["Ga", "2c", "1/3", "2/3", 0.25], ["Ge", "2d", "1/3", "2/3", 0.75]], "relaxed_in": "r²SCAN", "starting_structure": "a calculated one from the Alexandria database"}, "ground_state": {"method": "r²SCAN", "program": "dft", "energy_above_hull_meV_per_atom": 6, "magnetic_order": "none"}, "notes_on_the_results": {"notes": ["Two bands meet at the valence top, to within 5 meV.", "HSE06 puts the valence top near k = (0.3, 0.24, 0), so the holes' masses may differ from these.", "The remaining notes are on the crystal's structure and ground state.", "The crystal lies 6 meV per atom above another structure of this formula, one from Alexandria in space group Pnma.", "At its size, the gap in r²SCAN is typically 20 to 40% too narrow, by our tests, and can be under half the real one."]}, "run_times": {"this_property": ["r²SCAN single point with band energies, 4 runs (6 atoms, 256 k-points): from 9 s (bands at 42 k-points) to 21 s (bands at 245 k-points) on 4 vCPUs (Intel Xeon), summing to 69 s.", "r²SCAN single point with band energies, 2 runs (6 atoms, 256 k-points, bands at 320 k-points): 8 to 9 s each on 16 vCPUs (Intel Xeon).", "BoltzTraP2, band interpolation and Boltzmann transport (6 atoms, 6 bands, 674 irreducible k-points): 44 s on 4 vCPUs (Intel Xeon).", "Together these used 12 vCPU-minutes."]}}